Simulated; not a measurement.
{"step": "Al(dmap)I* → AlI* + dmap*", "abbreviations": {"dmap": "1-dimethylamino-2-propoxide, C5H12NO"}, "face": "θ-CuAl₂(101)", "about": "Part of a network of reactions for the thermal atomic layer deposition of CuAl2 on itself. The slab was cut from the crystal at rev-vdW-DF2's lattice (a = 6.044, c = 4.870 Å), and is 6.3 Å thick, with its lowest 42% of atoms held and Al and Cu outermost. In rev-vdW-DF2 its surface energy is 20% above that of the lowest face that was tried, (001), at chemical potentials midway between those of the film's equilibria with its two neighbouring solids. In rev-vdW-DF2's tests of this slab with Cl, CO and an adatom, a finer k-mesh than the energies' moved an energy of adsorption by up to 0.03 eV (2.5%), a wider cell (where the site was the same) by 0.01 eV (1.1%), and more held layers by 0.11 eV (10.4%), where the percentages are of those energies' mean size. By rev-vdW-DF2's static energies this ending would take up more Al even at the film's Al-poor limit, so a lone fragment here binds to a face that would probably be partly covered. The film is taken to be this form of the crystal, though it may grow in another, or be amorphous.", "method": "Plane-wave PAW DFT in our DFT code. rev-vdW-DF2 made the structures and vibrations, from starts that learned potentials proposed, and r²SCAN+rVV10, optB88-vdW and RPBE are single points on those structures. optB88-vdW is close kin to rev-vdW-DF2, so their agreement shows little, and RPBE has no dispersion, so it binds large fragments too weakly. A star marks what is adsorbed. Each fragment is alone in its cell on a clean face, where a film that grows is crowded and rough. Energies are electronic, with no zero-point energy unless they say so. The slab is Al48Cu24, with its lowest 30 atoms held, in a cell of 1.41 nm² by 25 Å, with a dipole correction. Its k-mesh is 2×2 shifted for structures and 3×3 shifted for energies, which are extrapolated from a Gaussian smearing of 0.2 eV. Each energy had a search for lower electronic states. rev-vdW-DF2's also tested for a magnet, and the other methods have spin only where it found one. Wavenumbers are with the slab held still, so by the reduced mass the stretch of a bond to one of its atoms is too low, by up to about half where that atom is much the lighter. Reactants and products are each at their lowest found, and apart, from runs that aren't among those timed here. Atoms count as bonded within 1.22 times the sum of their covalent radii plus 0.1 Å, and hollows of different stacking aren't told apart.", "search": "The learned potential PET-MAD began 32 scans, and refined the lowest, which it also tried at 24 other places. Another learned potential climbed from 32 copies of the lowest tops. DFT tried 4 of the lowest paths, and a lower one may exist. Moves between sites and conformers are taken to be faster than the step. One calculator jumped between all these structures, which is the likely cause of any warning on its trajectory's energy.", "known_errors": ["Against 15 barriers of small molecules on Ru, Rh, Ir and NiAl, derived from measurements (three are those of functionals that match molecular beams, one of them RPBE), the mean absolute error was 0.41 eV (46% of the mean size) in rev-vdW-DF2, 0.50 (55%) in r²SCAN+rVV10, 0.35 (39%) in optB88-vdW and 0.16 (18%) in RPBE. On average rev-vdW-DF2 put the 7 from the gas 0.56 eV (77%) too low, the 5 splittings on the surface 0.29 eV (31%) too low and the 3 recombinations 0.28 eV (22%) too high. In rev-vdW-DF2, 29 differences between them of over 0.2 eV (0.87 on average) were 58% off, and 86% had the right sign. So rev-vdW-DF2 missed our pass mark (0.2 eV and 25%, with differences under 50% off and 85% right in sign). RPBE met it. Trends between faces are barely tested. No measured case had a halogen, a precursor or a large ligand, or was on Mo or a silicide.", "In all 26 whole reactions that were checked against tabulated enthalpies (of metal halides, carbonyls and RuO₄), all four methods put the way from the gaseous precursor to the film too far uphill, by a mean 1.6 to 1.9 eV a molecule (47% to 57% of the mean size). Their spread doesn't show this error, and how it's shared among the steps is unknown.", "A random 162 steps were searched again on PET-MAD alone, about three times as hard and from another seed. In rev-vdW-DF2 its top was over 0.1 eV lower (about 14% of a typical barrier) in 24, and that much higher in 11. Only 10 of the lower ones were converged saddles that lead to the products, and those were at most 0.5 eV lower.", "As a test of the program alone, VASP made r²SCAN+rVV10 single points on the same structures for 1099 steps of smaller fragments without spin. Its barriers differed from our DFT code's by a mean 0.004 eV (0.6% of their mean size), and by at most 0.03."], "outcome": "The top is a saddle that was converged on DFT's forces, with a negative curvature along its mode. DFT relaxations from its two sides gave the structures before and after it. Those could stop at 0.05 eV/Å, so either may be a shelf and no true minimum.", "top_above_the_reactants_eV": {"rev-vdW-DF2": 1.46, "r²SCAN+rVV10": 1.66, "optB88-vdW": 1.49, "RPBE": 1.22, "range": "0.44 eV, 30% of their mean size (0.20 eV without RPBE)"}, "reaction_energy_eV": {"rev-vdW-DF2": 0.55, "r²SCAN+rVV10": 0.73, "optB88-vdW": 0.59, "RPBE": 0.52, "range": "0.21 eV, 35% of their mean size (0.18 eV without RPBE)", "signs": "agree"}, "rates": {"about": "By transition-state theory, at kT/h over the highest in free energy of the top and the two sides, with no tunnelling, diffusion or count of equivalent paths. Where two fragments meet, a constant is per site, and is to be multiplied by both coverages. The adsorbate's atoms vibrate harmonically on a rigid slab, with imaginary modes and those under 50 cm⁻¹ raised to that, which understates the entropy of what is loosely bound.", "°C": [200, 300, 400], "forward": {"rev-vdW-DF2_zero_point_change_to_the_top_eV": -0.06, "rev-vdW-DF2_prefactor_over_the_top_at_300_°C_per_s": "3.5e+13", "log10_rate_constant_per_s": {"rev-vdW-DF2": [-1.4, 1.3, 3.1], "r²SCAN+rVV10": [-3.5, -0.5, 1.6], "optB88-vdW": [-1.8, 1.0, 2.9], "RPBE": [1.1, 3.3, 4.9], "range": [4.6, 3.8, 3.3], "range_without_RPBE": [2.1, 1.8, 1.5]}}, "backward": {"rev-vdW-DF2_zero_point_change_to_the_top_eV": -0.03, "rev-vdW-DF2_prefactor_over_the_top_at_300_°C_per_s": "2.0e+13", "log10_rate_constant_per_s": {"rev-vdW-DF2": [3.9, 5.6, 6.7], "r²SCAN+rVV10": [3.7, 5.4, 6.6], "optB88-vdW": [4.0, 5.6, 6.8], "RPBE": [6.1, 7.4, 8.3], "range": [2.4, 2.0, 1.7], "range_without_RPBE": [0.3, 0.2, 0.2]}}}, "in_rev-vdW-DF2": {"apart": {"Al(dmap)I*": "Al to 1 Al and 1 Cu; O to 1 Al", "AlI*": "Al to 5 Al and 1 Cu", "dmap*": "O to 2 Al; N to 1 Al"}, "along_the_path": {"before": {"eV_against_the_top_on_the_structures_mesh": -1.38, "parting_Al1–N12_Å": 2.1, "bonded": "Al to 1 Al and 1 Cu; O to 1 Al"}, "top": {"eV_against_the_top_on_the_structures_mesh": 0.0, "parting_Al1–N12_Å": 3.0, "bonded": "Al to 2 Al and 1 Cu; O to 1 Al and 1 Cu"}, "after": {"eV_against_the_top_on_the_structures_mesh": -0.77, "parting_Al1–N12_Å": 4.63, "bonded": "Al to 5 Al and 1 Cu; O to 1 Al and 1 Cu; N to 1 Al"}}, "at_the_top": {"bonds_to_the_slab_Å": {"Al1–Cu(s)": [2.36], "Al1–Al(s)": [2.86, 2.88], "O8–Al(s)": [1.75], "O8–Cu(s)": [2.2]}, "own_bonds_Å": {"C2–C6": 1.52, "C6–O8": 1.43, "C6–C9": 1.53, "C9–N12": 1.48, "N12–C13": 1.47, "N12–C17": 1.47, "Al1–I21": 2.59}, "bader_charge_e": -0.48, "bader_charges_e": {"Al1": 1.03, "C2": 0.02, "C6": 0.51, "O8": -1.34, "C9": 0.3, "N12": -0.96, "C13": 0.3, "C17": 0.31, "I21": -0.69}, "work_function_eV": {"clean": 4.6, "with_it": 4.02}, "d_band_centre_of_the_bonded_atoms_when_clean_eV": -3.3, "largest_move_of_a_slab_atom_Å": 0.53, "wavenumbers_cm-1": "109i 17 28 31 42 65 87 92 102 110 146 163 222 264 272 286 292 355 373 403 416 466 517 559 819 864 897 940 998 1018 1055 1074 1083 1106 1147 1171 1223 1268 1286 1319 1352 1367 1390 1407 1422 1432 1434 1440 1442 1455 1457 2833 2851 2860 2911 2926 2931 2974 3000 3002 3016 3027 3045", "structure_Å": "Al1 0.00 0.00 1.35; C2 5.54 -2.15 3.01; H3 6.20 -1.35 2.64; H4 5.88 -3.11 2.59; H5 5.64 -2.20 4.11; C6 4.10 -1.88 2.61; H7 3.45 -2.67 3.04; O8 4.00 -1.99 1.18; C9 3.67 -0.50 3.10; H10 4.03 0.25 2.36; H11 4.21 -0.29 4.04; N12 2.23 -0.24 3.34; C13 2.11 1.17 3.75; H14 2.74 1.38 4.64; H15 2.44 1.81 2.92; H16 1.07 1.40 3.99; C17 1.74 -1.11 4.42; H18 0.72 -0.83 4.68; H19 2.38 -1.01 5.33; H20 1.74 -2.16 4.10; I21 -1.65 0.23 3.33; Al(s) 0.62 -1.91 -0.68; Cu(s) 1.59 0.47 -0.32; Al(s) 0.20 2.53 -0.01; Cu(s) 4.70 -3.51 -0.25; Al(s) 3.51 -0.94 -0.14"}}, "run_times": ["a search for a fragment's poses with the learned potential PET-MAD (93 atoms): 586 s on 16 vCPUs (AMD EPYC).", "a search for a step's saddles with the learned potential PET-MAD (93 atoms): 1,706 s on 16 vCPUs (AMD EPYC).", "rev-vdW-DF2 search for a saddle and its ends in our DFT code, with the learned potential PET-MAD choosing the steps, 2 runs (93 atoms): 1,048 to 2,272 s each on 16 vCPUs (AMD EPYC, Intel Xeon).", "rev-vdW-DF2 relaxation of a slab in our DFT code (72 atoms): 53 s on 16 vCPUs (Intel Xeon).", "rev-vdW-DF2 single point on a slab in our DFT code, with a search for lower electronic states, 3 runs (72 to 93 atoms): 18 to 574 s each on 16 vCPUs (AMD EPYC, Intel Xeon).", "r²SCAN+rVV10 single point on a slab in our DFT code, with a search for lower electronic states, 2 runs (72 to 93 atoms): 288 to 322 s each on 16 vCPUs (Intel Xeon).", "optB88-vdW single point on a slab in our DFT code, with a search for lower electronic states, 2 runs (72 to 93 atoms): 32 to 58 s each on 16 vCPUs (AMD EPYC, Intel Xeon).", "RPBE single point on a slab in our DFT code, with a search for lower electronic states, 2 runs (72 to 93 atoms): 27 to 69 s each on 16 vCPUs (AMD EPYC, Intel Xeon).", "searches for saddles and their ends with a learned potential, and not DFT (93 atoms): 29 s on one shared H100.", "rev-vdW-DF2 force constants of an adsorbate by finite differences in our DFT code, 4 runs (93 atoms): 432 to 674 s each on 16 vCPUs (AMD EPYC)."]}